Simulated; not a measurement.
{"formula": "MnVO4", "space_group": "C2/m", "property": "refractive index and optical absorption", "method": {"name": "r²SCAN+U by independent particles, moved to HSE06's gap, without excitons, local fields, phonons or spin–orbit coupling", "program": "dft", "known_error": "We have no test on magnets, and in our tests on 54 other crystals with direct gaps over 1.2 eV, it missed the refractive index measured below the gap by 3% on average."}, "notes": ["In a magnet one shift for all transitions is crude, and those within an ion's own shell, which colour many such crystals, are missing.", "The onsets share the error of HSE06's gap. In our tests on 44 magnetic insulators of 3d metals, HSE06 missed the measured gap, mostly an edge of absorption, by 0.7 eV on average, and was usually too wide.", "The remaining notes are on the crystal's structure and ground state.", "In our tests on oxides, the gap in r²SCAN with a U missed measured ones by 0.5 eV on average, and was about as often too wide as too narrow.", "r²SCAN+U can choose the wrong magnetic order, or give one to a crystal that really has none."], "caution": "The crystal's structure or ground state is in some doubt; see the notes after the results.", "structure": {"cell": {"a": 11.567, "b": 3.694, "c": 6.96, "beta": 106.25}, "sites": [["Mn", "4i", 0.2046, 0, 0.3011], ["V", "4i", 0.1021, 0, 0.7422], ["O", "4i", 0.0507, 0, 0.3485], ["O", "4i", 0.1324, 0, 0.9835], ["O", "4i", 0.2596, 0, 0.6657], ["O", "4i", 0.3696, 0, 0.3002]], "relaxed_in": "r²SCAN+U (U = 1.7 eV on Mn and 1 eV on V)", "starting_structure": "a calculated one from the Alexandria database"}, "values": {"refractive_index_at_long_wavelengths": 2.26, "electronic_permittivity": 5.13, "refractive_index_at_589_nm": 2.38, "refractive_index_at_589_nm_by_polarisation": {"along c": 2.25, "along b": 2.43, "perpendicular to the bc plane": 2.45}, "birefringence_at_long_wavelengths": 0.166, "birefringence_at_589_nm": 0.197, "abbe_number": 14, "onset_of_direct_absorption_at_1_per_μm_eV": 3.06, "onset_above_band_gap_eV": 0.22, "onset_of_direct_absorption_at_10_per_μm_eV": 3.76, "direct_absorption_at_589_nm_per_μm": 0, "efficiency_of_an_ideal_solar_cell_0.5_μm_thick_by_direct_absorption_percent": 3.5}, "ground_state": {"method": "r²SCAN+U", "program": "dft", "energy_above_hull_meV_per_atom": 18, "magnetic_order": "antiferromagnetic"}, "notes_on_the_results": {"notes": ["Every transition is moved up by 1.45 eV, which makes the least direct gap 3.05 eV, as in HSE06. The band gap in HSE06 is 2.84 eV, and without phonons nothing is absorbed between the two.", "The transition across r²SCAN+U's least direct gap is weak: its Kane energy 2|p|²/m is 0.04 eV, as a mean over polarisations. The first transition at that point whose mean Kane energy is 1 eV or more lies 0.55 eV higher.", "Some polarisation reaches 1 per μm at 3.05 eV, and at 3.19 eV all of them do, a spread of 0.14 eV. The first polarisation lies along b and the last at 32° from c, 90° apart.", "Up to 10 eV, the mean ε₂, smoothed by 0.1 eV, has peaks of 0.88 at 3.3 eV, 2.7 at 4.0 eV, 7.0 at 5.6 eV and 8.0 at 6.7 eV.", "Sunlight (AM1.5G) offers 2.8 mA/cm² above the band gap of 2.84 eV, of which a film 500 nm thick on a mirror, with no reflection at its front, absorbs 1.5 by direct transitions. With only the radiative loss of a perfect absorber with that gap, a film's efficiency would be 3.5%.", "The remaining notes are on the crystal's structure and ground state.", "Another structure of this formula, one from the Materials Project in space group Imma, lies 13 meV per atom below the crystal."]}, "run_times": {"this_property": ["HSE06 single point with band energies (24 atoms, 36 k-points, bands at 4 k-points, spin-polarised): 51 s on 16 vCPUs (Intel Xeon).", "r²SCAN+U single point with independent-particle optics (24 atoms, 144 k-points, 209 bands, k·p interpolation between the k-points, spin-polarised): 2.5 min on 16 vCPUs (Intel Xeon).", "r²SCAN+U single point with independent-particle optics (24 atoms, 144 k-points, 1 k-point for the optics, 73 empty bands, spin-polarised): 56 s on 16 vCPUs (Intel Xeon).", "Together these used 68 vCPU-minutes."]}}